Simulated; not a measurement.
{"formula": "VFe3Si4", "space_group": "R3", "property": "magnetic ground state among collinear orders", "method": {"name": "r²SCAN", "program": "dft", "known_error": "On metals of V to Ni other than oxides and halides in our tests, it told rightly whether a magnet has a net moment or is an antiferromagnet in 82 of 96, made strong magnets' net moments 14% too large on average, and gave moments to 13 of 22 that have no magnetic order. Its competing phases and elements may have used any of our builds. Put on one zero, their energies agreed within 0.13 meV per atom in nine of ten, but about one magnetic run in fifty ended in another state."}, "notes": ["The moments are spins alone, and a site's is that within a sphere whose radius is about 0.4 of its atom's shortest bond.", "r²SCAN puts the magnetic metals Cr, Fe and Co too low in energy beside many of their compounds, so one that has been made can seem unstable, most of all where that element is among its competing phases.", "Plain r²SCAN's moments in the antiferromagnetic metals that we tested were about right where the measured ones are large, but 1 to 2 μB too high where those are about 2 μB or less. Plain r²SCAN also gives moments, small or large, to many metals that have no magnetic order."], "caution": "Some of these results are doubtful; see the notes after them.", "values": {"magnetic_order": "antiferromagnetic", "kind_of_order_is_decided_in_this_method": true, "net_moment_μB_per_formula_unit": 0.0, "site_moments_μB": {"Fe": [1.41, -1.41]}, "list_of_orders": [{"order": "the ground state's order (spins opposed in all of the Fe–Fe pairs at 2.76 Å and 2/3 at 2.81 Å)", "energy_meV_per_magnetic_atom": -31}, {"order": "spins opposed in 1/3 of the Fe–V pairs at 2.73 Å, 2/3 of the Fe–Fe pairs at 2.76 Å and none at 2.81 Å (0.6 μB on V)", "energy_meV_per_magnetic_atom": -27}, {"order": "spins opposed in 1/6 of the Fe–V pairs at 2.73 Å, 1/3 of the Fe–Fe pairs at 2.76 Å and 2/3 at 2.81 Å (1.0 μB on V and 0.4 to 1.1 μB on Fe)", "energy_meV_per_magnetic_atom": -13.9}, {"order": "parallel spins (0.9 μB on V and 0.6 μB on Fe)", "energy_meV_per_magnetic_atom": 0}]}, "structure": {"cell": {"a": 6.379, "c": 7.888}, "sites": [["V", "3a", 0, 0, 0], ["Fe", "9b", 0.018, 0.267, 0.4849], ["Si", "3a", 0, 0, 0.6985], ["Si", "9b", 0.1036, 0.6977, 0.9208]], "relaxed_in": "r²SCAN", "starting_structure": "a calculated one from the Alexandria database"}, "ground_state": {"method": "r²SCAN", "program": "dft", "energy_above_hull_meV_per_atom": 74}, "notes_on_the_results": {"notes": ["By their coarse meshes of k-points, the list's energies can be several meV off.", "Spins are opposed in all of the Fe–Fe pairs at 2.76 Å and in 2/3 at 2.86 Å. The spins form alternating (101) layers, 1.1 to 2.2 Å apart.", "This is the lowest state found from 17 collinear starts. The list's distances and energies, per Fe, are from rougher runs with fewer k-points, on the structure relaxed from parallel spins. With the two compared states relaxed and with the full k-points, this state lies 4.2 meV per Fe below parallel spins. The list leaves out further states, from −13.7 up.", "By our own fit to the orders' energies, the couplings compete. So a non-collinear order, which this search leaves out, may be lower.", "In its magnetic order, a distortion strains the crystal by up to 0.6% and shifts atoms by up to 0.03 Å, which is averaged out in the structure that is given.", "The list's differences are far larger than the final runs', so its states probably have other fillings of the orbitals, and those differences aren't couplings of the spins."]}}